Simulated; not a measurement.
{"formula": "Zr4GaC2As", "space_group": "P-6m2", "property": "optical response and colour of a metal", "method": {"name": "r²SCAN", "program": "dft", "known_error": "In our tests on 21 metals, its reflectance near 633 nm missed the measured one by 4 percentage points in the median, but by 19 to 28 in copper, TiN and AuAl₂, and in an earlier test by 38 in VN."}, "notes": ["The spectrum is that of independent particles, without local fields or spin–orbit coupling. The free electrons' damping isn't calculated, but taken as 0.1 eV. The transitions between bands are smeared by 0.1 eV, and their lifetimes, which would smooth peaks and dips, are left out.", "A reflectance is a flat surface's at normal incidence, and the colour is that of its mirror reflection in daylight. They and ε are means over polarisations. The film is free-standing and has that mean ε, and the sunlight is AM1.5G. The sphere is far smaller than the wavelength, and a value for a range is a mean over photon energy.", "The lowest plasmon is taken as the first energy at which ε₁ rises through zero with an ε₂ under 2, or under 5 if that zero is sharp. The strongest peak of energy loss can lie far higher. Over 8 eV ε₁ often grazes zero, so the plasmon can be many eV wide, and another zero could have counted. Its energy hasn't been tested against measurement."], "values": {"unscreened_plasma_energy_of_free_electrons_eV": 3.97, "least_unscreened_plasma_energy_over_polarisations_eV": 2.08, "polarisation_of_plasmon_and_onset": "across c", "lowest_plasmon_eV": 18.68, "interband_onset_eV": null, "reflectance_percent": {"450 nm": 43, "550 nm": 44, "633 nm": 44, "650 nm": 44}, "permittivity_at_633_nm": {"ε1": 5.8, "ε2": 15}, "interband_ε2": {"0.5 eV": 26, "0.75 eV": 17, "1 eV": 18, "1.25 eV": 20, "1.5 eV": 20, "2 eV": 15, "3 eV": 13, "5 eV": 8.7}, "colour_CIELAB": {"L*": 72, "a*": 1, "b*": 1, "C*": 1}, "sunlight_absorbed_by_an_opaque_piece_percent": 50, "daylight_through_a_10_nm_film_percent": 30, "width_of_hyperbolic_range_eV": 0.0, "absorption_of_a_small_sphere_in_water_um2_per_um3": {"400 to 700 nm": 14, "700 to 1350 nm": 6.4}, "mean_interband_ε2_from_800_to_2500_nm": 19}, "structure": {"cell": {"a": 3.409, "c": 13.316}, "sites": [["Zr", "2g", 0, 0, 0.3559], ["Zr", "2h", "1/3", "2/3", 0.1664], ["Ga", "1a", 0, 0, 0], ["C", "2i", "2/3", "1/3", 0.2601], ["As", "1d", "1/3", "2/3", 0.5]], "relaxed_in": "r²SCAN", "starting_structure": "a calculated one from the Open Quantum Materials Database"}, "ground_state": {"method": "r²SCAN", "program": "dft", "energy_above_hull_meV_per_atom": 51, "magnetic_order": "none"}, "notes_on_the_results": {"notes": ["The free electrons' plasma energy is 3.97 eV (4.6 across c and 2.1 along c). The plasmon is given for light polarised across c, where the crystal conducts best. That polarisation's ε₁ first rises through zero at 1.28 eV, but with an ε₂ of 18 that is too damped to count as a plasmon. The lowest zero that is sharp, or has little loss, is the plasmon at 18.68 eV.", "For light polarised across c, the ε₂ of the transitions between bands is already over 1 at 0.3 eV, the lowest energy that is looked at, so no onset is given. A clear window, in which it stays under 1 just above the plasmon, is looked for only where the plasmon lies under 5 eV.", "At 633 nm, depending on the polarisation, it reflects 42% across c and 48% along c, a contrast of 6 points.", "The absorption of a small sphere of it in water has no strong, clear peak between 0.5 and 5 eV, but rises to 51 μm² per μm³ by 5 eV. The sphere's plasmon needs ε₁ near −3.5 and a small ε₂.", "From 0.43 eV to 1.28 eV, ε₁ is negative for one polarisation and positive for another, and that is the widest of several such stretches. But to count as hyperbolic it has to be larger in size than ε₂ in both, and no such range is 0.05 eV wide. Within that stretch it comes nearest at 0.71 eV, where ε is −24 + 26i across c and 11 + 12i along c."]}, "run_times": {"this_property": ["r²SCAN single point with independent-particle optics (8 atoms, 676 k-points, 104 bands, k·p interpolation between the k-points): 75 s on 4 vCPUs (AMD EPYC)."]}}